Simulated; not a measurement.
{"formula": "Ba2SrIr", "space_group": "Cmcm", "property": "relaxed structure and formation energy", "method": {"name": "r²SCAN+rVV10", "program": "our DFT code", "known_error": "On layered crystals in our tests, it missed measured formation enthalpies by 0.08 eV per atom and volumes by 1.9% on average. Its competing phases and elements may have used any of our builds. Put on one zero, their energies agreed within 0.13 meV per atom in nine of ten, but about one magnetic run in fifty ended in another state."}, "notes": ["A learned potential took the relaxation's first steps, and DFT finished it. No distortion of lower symmetry was looked for, except any that an order of spins or orbitals brings, so the crystal may be unstable against one.", "The values with spin–orbit coupling rest on a further run, with no atom moved and the spins started along c. All the others leave it out. In our tests on six compounds, our DFT code and VASP differed by 0.01 eV per atom on average in the coupling's effect on the formation energy.", "The hull is built from a list of measured and predicted phases of these elements, in the same method. Most of those were relaxed by a learned potential and then loosely by DFT, which in a few left the potential's cell as it was.", "In our tests the cohesive energies of 22 transition metals missed by 0.4 eV per atom on average, and a compound carries its elements' errors in proportion.", "The states at the Fermi level are averaged over about 0.1 eV.", "The formation energy is relative to bcc Ba, fcc Sr (ferromagnetic in r²SCAN+rVV10, unlike the real metal; the moments lower that metal by about 8 meV per Sr atom) and fcc Ir."], "caution": "Some of these results are doubtful; see the notes after them.", "structure": {"cell": {"a": 4.306, "b": 14.417, "c": 10.101}, "sites": [["Ba", "8f", 0, 0.1525, 0.0735], ["Sr", "4c", 0, 0.4069, 0.25], ["Ir", "4c", 0, 0.7604, 0.25]], "relaxed_in": "r²SCAN+rVV10", "before_relaxation": {"source": "a calculated one from the Alexandria database", "space_group": "Cmcm", "cell": {"a": 4.372, "b": 14.556, "c": 10.315}, "sites": [["Ba", "8f", 0, 0.1516, 0.0724], ["Sr", "4c", 0, 0.4049, 0.25], ["Ir", "4c", 0, 0.761, 0.25]]}}, "values": {"formation_energy_eV_per_atom": -0.135, "energy_above_hull_meV_per_atom": 62, "cohesive_energy_eV_per_atom": 3.63, "band_gap_eV": 0.0, "states_at_fermi_level_per_eV_per_atom": 0.63, "unenhanced_sommerfeld_coefficient_mJ_per_K2_per_mol_of_atoms": 1.48, "density_g_per_cm3": 5.87, "volume_Å3_per_atom": 39.19, "magnetic_order": "ferromagnetic", "kind_of_order_is_decided_in_this_method": false, "net_moment_μB_per_formula_unit": 0.19, "formation_energy_with_spin_orbit_eV_per_atom": -0.11, "band_gap_with_spin_orbit_eV": 0.0, "states_at_fermi_level_with_spin_orbit_per_eV_per_atom": 0.65, "dimensions_of_bonding": 2, "is_polar": false, "nearest_neighbours_Å": {"Sr–Ir": 3.02, "Ba–Ir": 3.2}, "neighbours": {"Ba": "3 Ir (2 at 3.20 and 1 at 3.50 Å), 3 Ba (1 at 3.56 and 2 at 3.84 Å) and 3 Sr (2 at 4.01 and 1 at 4.08 Å)", "Sr": "2 Ir at 3.02 Å (91° apart) and 6 Ba (4 at 4.01 and 2 at 4.08 Å)", "Ir": "2 Sr at 3.02 Å and 6 Ba (4 at 3.20 and 2 at 3.50 Å)"}, "lowest_mixture_of_other_formulas": [{"formula": "Ba6Ir", "space_group": "Pnma", "share_of_atoms": 0.583, "formation_energy_eV_per_atom": -0.159, "structure_is_from": "Alexandria"}, {"formula": "SrIr", "space_group": "P6_3/mmc", "share_of_atoms": 0.3, "formation_energy_eV_per_atom": -0.297, "structure_is_by_analogy": true}, {"formula": "Sr6Ir", "space_group": "Pnma", "share_of_atoms": 0.117, "formation_energy_eV_per_atom": -0.128, "structure_is_from": "Alexandria"}], "energy_above_that_mixture_meV_per_atom": 62}, "notes_on_the_results": {"notes": ["The strongest bonds, judged by their lengths, form layers, and the shortest contact between those is Ba–Sr at 4.51 Å.", "Another structure of this formula, one from Alexandria in space group Immm, lies 32 meV per atom below the crystal. That structure has a formation energy of −0.167 eV per atom and 45.3 Å³ per atom, and is listed with 4 atoms in its primitive cell. On its own mesh of k-points, that structure's gap is zero in r²SCAN+rVV10.", "The magnetic order is undecided, since no order with opposed spins was tried. DFT often gives a metal weak moments that the real one lacks, so this one's may not be real.", "The Ba–Sr contact of 4.51 Å isn't counted as a bond, but is at most 5% longer than the mean of the bonds in the metals Ba and Sr, so the crystal's bonding may well be three-dimensional after all."]}, "run_times": {"relaxation_and_ground_state": ["The learned potential PET-MAD, first guess at the structure, which DFT may not use (8 atoms): 12 s on 4 vCPUs (Intel Xeon).", "Our DFT code, r²SCAN+rVV10 single point, 4 runs (8 atoms): from 12 s (120 k-points, light settings) to 61 s (48 k-points, spin-polarised) on 4 vCPUs (Intel Xeon), summing to 2.7 min.", "Our DFT code, r²SCAN+rVV10 relaxation, 4 runs (8 atoms): from 27 s (288 k-points, 5 steps) to 85 s (288 k-points, spin-polarised, 4 steps) on 16 vCPUs (Intel Xeon), summing to 3.4 min.", "Our DFT code, r²SCAN+rVV10 single point with band energies (8 atoms, 288 k-points, bands at 166 k-points, spin-polarised): 79 s on 16 vCPUs (Intel Xeon).", "Our DFT code, r²SCAN+rVV10 single point with density of states (8 atoms, 81 k-points, 648-point k-mesh for the density of states, spin-polarised): 26 s on 16 vCPUs (Intel Xeon).", "Our DFT code, r²SCAN+rVV10+SOC single point with density of states (8 atoms, 81 k-points, 648-point k-mesh for the density of states): 47 s on 16 vCPUs (AMD EPYC).", "Together these used 1.8 vCPU-hours."]}}